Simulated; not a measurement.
{"formula": "NiMoO4", "space_group": "P2/c", "property": "barrier to an ion's migration", "of": {"ion": "Ni", "charge": 2, "mechanism": "vacancy", "path": "the easiest"}, "method": {"name": "r²SCAN+U (U = 2.4 eV on Ni and 2.7 eV on Mo) in a supercell, on paths from nudged elastic bands in the learned potential PET-OMat", "program": "The DFT code, with UPET 0.3.1 and ASE 3.30 for the paths"}, "notes": ["The barrier is the least energy, above the lowest form of one isolated vacancy, at which the hops that were found join into an endless path. The energy to make the vacancy, its binding to other defects, and zero-point motion are left out.", "The potential's own figures and the size corrections come from structures that the learned potential PET-OMat relaxed and DFT didn't. The potential was trained on PBE, and has no notion of charge.", "Each energy has its own size correction, for the strain between the defect and its periodic copies, which the potential finds in a cell of 288 atoms. By a sum over point charges, the charge's interaction with its copies makes the barrier too high by about 0.5 eV divided by the static permittivity, which wasn't calculated.", "The search follows a limited number of forms and hops, and can miss a lower path.", "Fixed settings of the search for hops, unless a run says otherwise: BFGS relaxes the defect's forms to 0.015 eV/Å or for 150 steps, whichever comes first. Each hop is first relaxed halfway along, in up to 5 of the roomiest ways past the atoms in between. Only hops that may bear on a barrier, and a few more, get a band, by one of those ways. Another way gets one only if its middle lies below that band's top, so a lower way can be missed. A band starts with 5 to 9 images between its ends, and has springs of 1 eV/Å² and the improved tangent. FIRE moves it to 0.3 eV/Å or for 25 steps, and then, with its top image climbing and looser limits for the others, to 0.04 eV/Å or for 80 steps. A band that passes a resting place is split there. A top image that hasn't settled is then moved on its own, by BFGS. A hop is given up if its ends relax to other places, if over 0.12 eV/Å is left on its top image, or if an atom jumps over 2.2 Å between images. In a larger cell BFGS relaxes each form and saddle to 0.01 eV/Å or for 110 steps, with a saddle kept from moving along its band. Any band still running 120 minutes into the search is stopped, and so is any relaxation at 180 minutes.", "Fixed settings of DFT's correction of a hop: it takes up to 10 quasi-Newton steps, which start from the potential's force constants and move no atom over 0.2 Å. They end once the next is predicted to change the energy by under 0.02 eV, or 0.06 after the last that is allowed, and that change is added. A saddle whose first forces reach 0.15 eV/Å (rms) is also tested by a step off it, if any step is left.", "The remaining notes are on the crystal's structure and ground state.", "In our tests on oxides of divalent Mn or Ni, the gap in r²SCAN with a U was mostly too narrow, by up to 1.8 eV.", "r²SCAN+U can choose the wrong magnetic order, or give one to a crystal that really has none."], "structure": {"cell": {"a": 4.603, "b": 5.687, "c": 4.871, "beta": 90.77}, "sites": [["Ni", "2e", 0, 0.1611, 0.25], ["Mo", "2f", 0.5, 0.6862, 0.25], ["O", "4g", 0.2425, 0.122, 0.9056], ["O", "4g", 0.2798, 0.3922, 0.4341]], "relaxed_in": "r²SCAN+U (U = 2.4 eV on Ni and 2.7 eV on Mo)", "starting_structure": "a calculated one from the Materials Project"}, "values": {"barrier_eV": 1.91, "path_crosses_the_crystal": "along c", "hops_calculated_in_DFT": [{"between": "two Ni sites", "length_Å": 3.05, "direction": "in the bc plane", "saddle_above_the_lowest_form_eV": 1.91}], "neighbours_of_the_moving_ion": {"at_the_limiting_saddle": "2 O at 1.77 Å", "nearest_other_atom_there": "O at 2.18 Å", "nearest_O_there_had_they_not_moved": "1.40 Å", "nearest_O_when_it_is_on_its_lattice_site": "6 at 2.04 to 2.09 Å"}, "size_correction_in_the_barrier_eV": -0.12, "by_the_learned_potential_alone": {"barrier_eV": 1.8, "energies_along_the_limiting_hop_without_size_correction_eV": [0.0, 0.56, 1.6, 1.92, 1.67, 0.65, 0.0], "limiting_hop_bows_by_Å": 0.1}}, "ground_state": {"method": "r²SCAN+U", "program": "dft", "energy_above_hull_meV_per_atom": 0, "magnetic_order": "antiferromagnetic"}, "notes_on_the_results": {"notes": ["The supercell has 96 atoms and repeats every 10.8 Å, with the crystal's lattice held. The vacancy is made by removing Ni²⁺, against a uniform background charge, so no polaron goes with it.", "The supercell's net moment is 2.0 μB with the vacancy at rest, and 2.0 at the saddle, where the moving Ni has 1.6. Each was started from one pattern of spins, and other states of the spins or orbitals, which weren't searched, could shift the barrier. Hops that differ only in the spins of their two sites count as one, so another of them may be lower.", "On the potential's vacancy and saddle, r²SCAN+U found forces of 0.16 eV/Å (rms). Relaxing them in r²SCAN+U moved atoms by up to 0.03 Å. That took 1 step for the vacancy and 1 step for the saddle.", "Of 7 candidate hops, the potential has a finished band for 5. With no correction for the cell's size, it has the limiting hop's top at 1.92 eV. The lowest hops that this calculation left to the potential are one of 4.56 Å in the bc plane, with its top at 2.35 eV; one of 4.60 Å along a, at 2.39 eV; one of 4.87 Å along c, at 2.72 eV. Those with no finished band include one of 5.49 Å, whose roughly relaxed middle lies at 4.62 eV.", "By the potential alone, on structures that it relaxed and with its size corrections, joining hops into one network in the bc plane takes 0.37 eV more than its own easiest path.", "No barrier is given for all three directions, since DFT didn't settle the saddle in 10 steps from the learned potential's structure.", "For such a defect a potential can be much farther from DFT than for a simple ion in a salt. To the potential this lattice is squeezed, with a mean pressure of 4.7 GPa, which can shift its own values. PET-OMat learned the oxides and fluorides of Mo and Ni with a Hubbard U. PET-OMat takes no spins as input, and learned mostly from parallel ones.", "In the supercell the potential has 1.92 eV for the saddle that limits its own easiest path, and on the same structures, with no atom moved, a second potential, MACE-MPA-0, has 1.91 eV."]}, "run_times": {"this_property": ["The learned potential PET-OMat, relaxations and nudged elastic bands for a vacancy's hops, then single points of the smaller cell in MACE-MPA-0 (95 atoms, at least 5 paths, minima and saddles relaxed again with 287 atoms): 12 min on 16 vCPUs (AMD EPYC).", "The learned potential PET-OMat, finite-difference Hessian to precondition DFT's steps, 2 runs (95 atoms): 85 to 94 s each on 4 vCPUs (AMD EPYC).", "r²SCAN+U single point, 5 runs (95 atoms, 1 k-point, spin-polarised, charged cell): 21 to 34 s each on 16 vCPUs (AMD EPYC), summing to 2.3 min.", "Together these used 4.0 vCPU-hours."]}}